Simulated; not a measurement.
{"formula": "YPd2Bi", "space_group": "Fm-3m", "property": "Seebeck coefficient against doping and temperature", "of": {"carriers": "holes"}, "method": {"name": "Boltzmann equation at a constant relaxation time, on HSE06's bands with spin–orbit coupling, as our own script fitted them to its levels and r²SCAN's", "program": "The DFT code and BoltzTraP2 26.3.1", "known_error": "In our tests on five undoped semimetals at 300 K, it had the wrong sign in two, and missed the measured coefficients by 8 to 79 μV/K, while it gave another, Fe₂VAl, a false gap of about 1 eV. In later tests with the DFT code on ScAs and WSi₂, whose bands overlap by over 1 eV, it had the right signs, and missed their small coefficients by up to 7 μV/K. Our only test on a doped crystal whose bands overlap by over 0.1 eV in r²SCAN was Cu₃SbSe₄, which is really a semiconductor, and there it missed measured coefficients by up to 370 μV/K."}, "notes": ["Each mass is that of one parabolic band with as many holes and the same conductivity or Seebeck coefficient. Those are of the holes alone, and count the undoped crystal's own among them.", "While one sign of carrier conducts, the coefficient depends on how the relaxation time changes with energy, and not on its length. The second set of values has scattering in proportion to the density of states, which in doped crystals missed measurements by more, nearly always falling short, and sometimes had the wrong sign. Among undoped semimetals it had the measured sign in CoSi, NbP, NbAs, TaAs and ScAs, but on r²SCAN's bands not in Fe₂VAl.", "Doping only moves the Fermi level in the static crystal's bands, which is crude at 10²¹ per cm³. Phonon drag and polarons are left out, and whether the crystal can be so doped or so heated isn't calculated."], "caution": "Some of these results are doubtful; see the notes after them.", "structure": {"cell": {"a": 6.893}, "sites": [["Y", "4a", 0, 0, 0], ["Pd", "8c", 0.25, 0.25, 0.25], ["Bi", "4b", 0.5, 0.5, 0.5]], "relaxed_in": "r²SCAN", "starting_structure": "a calculated one from the Materials Project"}, "values": {"net_doping_per_cm3": [1e+18, 1e+19, 1e+20, 1e+21], "seebeck_coefficient_microvolt_per_K": {"300 K": [6, 6, 9, 26], "600 K": [10, 10, 15, 39], "900 K": [12, 13, 17, 43]}, "seebeck_coefficient_with_scattering_by_density_of_states_microvolt_per_K": {"300 K": [12, 12, 15, 29], "600 K": [24, 25, 28, 41], "900 K": [29, 29, 32, 42]}, "conductivity_over_relaxation_time_1e18_per_ohm_m_s": {"300 K": [120, 120, 120, 160], "600 K": [130, 130, 130, 170], "900 K": [150, 150, 150, 180]}, "undoped_seebeck_coefficient_microvolt_per_K": {"300 K": 6, "600 K": 10, "900 K": 12}, "undoped_seebeck_coefficient_with_scattering_by_density_of_states_microvolt_per_K": {"300 K": 12, "600 K": 24, "900 K": 29}, "undoped_conductivity_over_relaxation_time_1e18_per_ohm_m_s": {"300 K": 120, "600 K": 130, "900 K": 150}, "undoped_carriers_of_each_sign_per_cm3": {"300 K": 4.6e+20, "600 K": 5.2e+20, "900 K": 6.2e+20}, "fermi_level_below_the_valence_band_top_eV": {"300 K": [0.3, 0.3, 0.32, 0.43], "600 K": [0.31, 0.31, 0.32, 0.43], "900 K": [0.31, 0.31, 0.32, 0.43]}, "conductivity_mass_in_electron_masses": {"300 K": [0.16, 0.16, 0.16, 0.19], "600 K": [0.17, 0.17, 0.17, 0.2], "900 K": [0.18, 0.18, 0.18, 0.21]}, "seebeck_mass_in_electron_masses": {"300 K": [0.83, 0.83, 0.86, 1.1], "600 K": [0.87, 0.87, 0.89, 0.98], "900 K": [0.89, 0.89, 0.9, 0.93]}, "highest_power_factor_over_relaxation_time_1e10_W_per_m_K2_s": {"300 K": 11, "600 K": 26, "900 K": 32}, "doping_at_that_power_factor_per_cm3": {"300 K": 1e+21, "600 K": 1e+21, "900 K": 1e+21}, "seebeck_coefficient_at_that_power_factor_microvolt_per_K": {"300 K": 26, "600 K": 39, "900 K": 43}, "overlap_of_these_bands_eV": 0.44}, "ground_state": {"method": "r²SCAN", "program": "dft", "energy_above_hull_meV_per_atom": 107, "magnetic_order": "none"}, "notes_on_the_results": {"notes": ["The bands are r²SCAN's, corrected by a fit to HSE06's own levels at 76 k-points. Near the edges the fit misses a point that is left out of it by about 16 meV, on average.", "The bands have an overlap of 0.44 eV, against an overlap of 0.53 eV in r²SCAN with spin–orbit coupling. A narrow gap or an overlap can change much with the method, and these results with it.", "Within 0.3 eV of their top, the valence bands have maxima at a point near k = (0.27, 0.27, 0.01) (12 valleys) and at Γ (one valley, 0.12 eV lower). Here k is in the reciprocal axes of the conventional cell. Valleys with a barrier of under 15 meV between them count as one.", "BoltzTraP2 interpolated the bands from 619 k-points that symmetry leaves distinct, and misses further points in and around the overlap by about 2 meV.", "If the real crystal has a gap, even HSE06 may leave it too narrow or closed, since the structure was relaxed without one, which can move the bonds that set it.", "The undoped crystal's own electrons and holes change the coefficient by 10 μV/K or more up to 10²⁰ per cm³ at 300 K, up to 10²¹ at 600 K and up to 10²¹ at 900 K, and the second set's often at heavier doping and lower temperature too. Those values hang on the overlap, and on giving electrons and holes the same relaxation time.", "The undoped values hang on the overlap, and the coefficient above all on the assumption that electrons and holes have the same relaxation time.", "The highest power factor is sought among the dopings of 10¹⁷ to 10²¹ per cm³ that give the coefficient the carriers' own sign, and leave the Fermi level within 0.5 eV of the overlap. At 300, 600 and 900 K it is still rising at one of those limits. At 300, 600 and 900 K its coefficient is under 100 μV/K in size, so the carriers' own conduction of heat would leave a poor thermoelectric."]}, "run_times": {"this_property": ["r²SCAN+SOC single point with band energies, 3 runs (4 atoms, 9×9×9 k-mesh): from 14 s (bands at 8 k-points) to 22 s (bands at 33 k-points) on 4 vCPUs (AMD EPYC), summing to 54 s.", "r²SCAN+SOC single point with band energies, 6 runs (4 atoms, 9×9×9 k-mesh): from 10 s (bands at 120 k-points) to 12 s (bands at 128 k-points) on 16 vCPUs (AMD EPYC), summing to 64 s.", "Gaussian-process model of a hybrid's correction to the bands, 4 runs: 2 to 3 s each on 4 vCPUs (Intel Xeon), summing to 11 s.", "HSE06+SOC single point with band energies, 3 runs (4 atoms, 4×4×4 k-mesh, light settings): from 24 s to 26 s (both of those: bands at 20 k-points) on 16 vCPUs (AMD EPYC), summing to 75 s.", "BoltzTraP2, band interpolation and Boltzmann transport (4 atoms, 5 bands, 619 irreducible k-points): 22 s on 4 vCPUs (Intel Xeon).", "BoltzTraP2, band interpolation and search for valleys (4 atoms, 5 bands, 619 irreducible k-points): 27 s on 4 vCPUs (Intel Xeon).", "Together these used 45 vCPU-minutes."]}}